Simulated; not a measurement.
{"formula": "CsBePaS4", "space_group": "P2_1/m", "property": "band gap", "method": {"name": "HSE06, without phonons or spin–orbit coupling, but for the values that name the coupling", "program": "dft", "known_error": "In our three tests on gaps that end in an empty f level, HSE06 without spin–orbit coupling lay 0 to 1.1 eV above the measured optical gap."}, "notes": ["The change that spin–orbit coupling makes to the gap is from HSE06 made self-consistent with it.", "Coordinates of k are in the reciprocal axes of the conventional cell.", "The remaining notes are on the crystal's structure and ground state.", "Few compounds of Pa have been made, so a missing competing phase is likelier than usual."], "values": {"band_gap_eV": 2.03, "gap_type": "indirect, but nearly direct", "valence_top_at": "Γ", "conduction_bottom_at": "zone-boundary point k = (0, 0, 0.5)", "least_direct_gap_eV": 2.05, "least_direct_gap_at": "zone-boundary point k = (0, 0, 0.5)", "band_gap_with_spin_orbit_eV": 1.85, "gap_type_with_spin_orbit": "direct, or nearly so", "least_direct_gap_with_spin_orbit_eV": 1.85}, "structure": {"cell": {"a": 6.101, "b": 6.432, "c": 9.192, "beta": 107.87}, "sites": [["Cs", "2e", 0.2034, 0.25, 0.4467], ["Be", "2e", 0.1305, 0.25, 0.8423], ["Pa", "2e", 0.6865, 0.25, 0.9474], ["S", "2e", 0.1333, 0.25, 0.0697], ["S", "2e", 0.7954, 0.25, 0.6955], ["S", "4f", 0.3296, 0.5037, 0.8096]], "relaxed_in": "r²SCAN+rVV10", "starting_structure": "a calculated one from the Alexandria database"}, "ground_state": {"method": "r²SCAN+rVV10", "program": "dft", "energy_above_hull_meV_per_atom": 39, "band_gap_eV": 1.32, "band_gap_with_spin_orbit_eV": 1.13, "magnetic_order": "none"}, "run_times": {"this_property": ["HSE06 single point with band energies, 2 runs (14 atoms): 34 s (12 k-points, bands at 1 k-point) and 5.9 min (54 k-points, bands at 7 k-points) on 16 vCPUs.", "HSE06+SOC single point with band energies (14 atoms, 12 k-points, bands at 1 k-point): 8.8 min on 16 vCPUs (Intel Xeon).", "Together these used 4.1 vCPU-hours."]}}